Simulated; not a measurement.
{"title": "HCl breaking the Si–Ge back bond of (*Ge)(*GeH)(*Si)SiH, on Si₀.₅Ge₀.₅(100)-(2×1), with one H on each dimer atom, at site 2", "sort": "cleavage of a back bond", "process": "chemical etching, by neutral molecules or atoms in a vacuum, with no ions, light or solvent", "equation": "(*Ge)(*GeH)(*Si)SiH + HCl(g) → (*GeH)(*Si)SiHCl + *GeH", "notation": "A star marks an atom that is bound to the rest of the solid, a dot a dangling bond, and (g) one molecule or atom in the gas.", "surface": "Si₀.₅Ge₀.₅(100)-(2×1), with one H on each dimer atom.", "molecules": ["HCl, hydrogen chloride"], "series": [{"series": "A molecule breaks one of a surface atom's bonds (the proton's relay: none; the surface: Si₀.₅Ge₀.₅(100)-(2×1), with one H on each dimer atom; the site: 2; the bond: to *Ge (a back bond); the atom's end groups: H; the atom's bonds to the solid: 3)", "what_changes": "the etchant", "here": "HCl"}, {"series": "A molecule breaks one of a surface atom's bonds (the etchant: HCl; the proton's relay: none; the surface: Si₀.₅Ge₀.₅(100)-(2×1), with one H on each dimer atom; the site: 2; the atom's end groups: H; the atom's bonds to the solid: 3; the kind of bond: one to the solid)", "what_changes": "the bond", "here": "to *Ge (a back bond)"}, {"series": "A molecule breaks one of a surface atom's bonds (the etchant: HCl; the proton's relay: none; the atom's end groups: H; the atom's bonds to the solid: 3; the kind of bond: one to the solid)", "what_changes": "the surface and its site, and where an atom has unlike bonds the one that breaks", "here": "Si₀.₅Ge₀.₅(100)-(2×1), with one H on each dimer atom; site 2; (*Ge)(*GeH)(*Si)SiH; bond to *Ge (a back bond)"}], "method": {"slab": "The slab was cut from the bulk crystal, with 7 atomic layers and an H-capped back. The lowest 2 layers and their H are held. For this record DFT relaxed all but the 32 held atoms of the slab's 80 (Ge₂₈Si₂₈H₂₄), in a periodic cell of 11.07 by 11.07 Å at 90° (1.22 nm²) that is 25 Å high. The cell's sides and the held atoms' places were set beforehand, with our DFT code, another plane-wave PAW code.", "dft": "Plane-wave PAW DFT in VASP 6.6.1, with a cutoff of 500 eV, a 2×2 mesh of k-points shifted from Γ by 0.5 and 0.5 of a step, Gaussian smearing of 0.01 eV and a dipole correction. Each gas is one molecule in a box, at the same cutoff. The PAW datasets are VASP's Cl_h, Ge_GW, Ge_d, H_GW and Si, whose projectors are applied in real space on slabs. Of an element's two, the one with the d shell as valence is for its atoms in the bonds that the search named, those that leave, those bound to N, O or F before the step, and a gas's. Structures were converged on r²SCAN+rVV10's own forces, to 0.03 eV/Å unless a doubt says otherwise, by our optimiser, in which a learned potential only chooses the next point. Each energy is then a single point from a fresh start, with its total moment held at a whole number. Where a closed shell on a slab had orbitals that polarise easily, or a narrow gap, a start with opposed moments was tried too, and a triplet if that won, if the gap was narrow or, in r²SCAN+rVV10, if one atom had filled and empty levels close together. A molecule with a small gap was tried at other total moments. Other methods began from r²SCAN+rVV10's moments, and on a slab kept an open shell's total. The lowest state is given, and that search can miss a lower one. The values in HSE06-D3(BJ), rev-vdW-DF2 and RPBE are such single points on r²SCAN+rVV10's structures, and not those methods' own minima or saddles. RPBE has no dispersion term, so can put a state that dispersion binds, as it does a large adsorbed molecule, far too high. Short launches in RPBE start each run, seed its spins, and print the charges of r²SCAN+rVV10's orbitals, which they then hold still. Their energies and forces, of which VASP can warn, aren't used. HSE06's exact exchange is on VASP's coarser grid (PRECFOCK = Fast), which by an estimate puts about 1% of such cases off by 0.02 to 0.05 eV, or over 10% of a small value.", "search": "Paths were searched with the potential PET-MAD (PET-MAD-S 1.6, learned from r²SCAN without spin), with D3(BJ) added. From 1 choice of reacting atoms it relaxed 96 poses with the bonds half made, tried to climb from 2 of them to saddles, and drove the bonds from 10 other starts, and found 9 paths, repeats included. 2 of the lowest paths were then tried in DFT. The record gives one that runs downhill from the gas if there is one, and otherwise the lowest, preferring those without side reactions. Each saddle has a negative curvature in DFT, and was followed down on both sides. A lower path, or another reaction altogether, may exist. Any barrier between the gas and the path's start wasn't searched for in DFT. Beside those counts, a second search from 22 new starts, with another learned potential, offered DFT one further path. The path that is given came from it. The lowest product was also sought by a second search, from new starts.", "clusters": "A value “on a cluster” is the slab's in HSE06-D3(BJ), plus the named method's less HSE06-D3(BJ)'s on H17ClGe6Si3, which is cut from each structure around the reacting atoms, with H on its 12 cut bonds. A gas is its own cluster. Those runs are PySCF's, all-electron and scalar-relativistic (X2C), with density fitting and no counterpoise correction. The functionals are in x2c-TZVPPall with added diffuse functions, and the VV10 and rVV10 terms are evaluated on densities that were converged without them. Whatever the cluster leaves out, such as most of a molecule's binding by dispersion, stays the hybrid's. As a test of the cut, the change from r²SCAN+rVV10 to HSE06-D3(BJ) in the barrier differs by 0.01 eV between cluster and slab, or 1% of that value. In six steps of deposition, ωB97M-V's values on a cluster lay a mean 0.07 eV (6%) from its values on the whole slab in our DFT code, mostly binding more, and 0.19 eV (25%) for one adsorption.", "zero_point_terms": "They are harmonic, from the vibrations of 12 atoms at and around the reacting bonds, with all the others held. DFT's are from central differences of 0.03 Å, which soften the turning of an X–H, so that a free H₂'s or HF's reads up to about 200i cm⁻¹. "}, "known_errors": ["Where 17 saddles from the same search were set against experiments, mostly for small molecules on silicon and metals, r²SCAN+rVV10's energy from the gas was off by 0.38 eV on average (70% of their mean size), and too low in 16. Against seven measured activation energies of eliminations from silanes, halodisilanes and germanes in the gas, r²SCAN+rVV10 with zero-point terms was off by 0.18 eV on average (8%), and missed our mark on the changes between like reactions (0.28 eV off, or about 100% of their mean size). On those molecules ωB97M-V (7%) and CCSD(T) (5%) met our marks. The highest step of one atom's removal didn't predict the measured activation energies of eight whole etches of Si and SiO₂, and missed our mark. Three of those, all by halogens or their atoms, had a stage for which no path to a stable product was found, and the other five were off by 0.8 eV on average (about 80%). These checks, and any counts of repeated searches, are from calculations in our DFT code, another code. The quickest 26 of 28 steps that were searched afresh in both codes had the same sort of outcome, though in one a search found only a part of the path. Their r²SCAN+rVV10 barriers and other energies differed by a mean 0.018 eV (under 2%), and by at most 0.05 eV but for two reaction energies (0.13 and 0.28 eV), whose searches probably found different products. The other 2 weren't compared.", "In a random 44 steps with a whole barrier, a harder search from another seed moved that by a mean 0.04 eV (3%), and lowered no highest saddle by over 0.05 eV, but in two it found only a barrier 0.3 or 0.5 eV (5 or 48%) higher. Of eight with a partial or stray path, it lowered one by 1.05 eV (75% of those barriers' mean). Of 11 with no barrier, it gave a saddle in one. ", "Energies are electronic ones, extrapolated to no smearing, with no zero-point, thermal or entropy terms and no spin–orbit coupling. They hold for this slab and coverage, and the slab's size wasn't varied for this case."], "doubts": ["The alloy is one random arrangement, with each layer half Ge and every dimer Si–Ge, whereas Ge gathers at a real face.", "Some of these results are doubtful; see the notes after them."], "reacting_bonds": {"mechanism_searched": "The reacting Si atom gains Cl, and the Ge atom from which it parts gains H.", "site_and_mechanism": "directly", "bonds_to_form": ["Si49–Cl81", "Ge41–H82"], "bonds_to_break": ["Cl81–H82", "Si49–Ge41"]}, "outcome": "One saddle was found on the path.", "values": [{"quantity": "barrier", "definition": "The energy of the saddle less that of the path's start.", "eV": {"r²SCAN+rVV10": 1.36, "HSE06-D3(BJ)": 1.46, "rev-vdW-DF2": 1.25, "RPBE": 1.59, "ωB97M-V on a cluster": 1.56}, "agreement": "The slab's 3 methods with dispersion span 0.21 eV, or 15% of r²SCAN+rVV10's value.", "zero_point_term_to_add_eV": {"r²SCAN+rVV10": -0.06}}, {"quantity": "saddle's energy from the gas", "definition": "The energy of the saddle less that of the reactants apart. It's negative where the saddle lies below the gas's level.", "eV": {"r²SCAN+rVV10": 1.16, "HSE06-D3(BJ)": 1.21, "rev-vdW-DF2": 1.05, "RPBE": 1.73, "ωB97M-V on a cluster": 1.35}, "agreement": "The slab's 3 methods with dispersion agree on the sign, and span 0.16 eV, or 14% of r²SCAN+rVV10's value. RPBE, without dispersion, has the same sign as r²SCAN+rVV10.", "zero_point_term_to_add_eV": {"r²SCAN+rVV10": -0.03}}, {"quantity": "reverse barrier", "definition": "The energy of the saddle less that of the path's end.", "eV": {"r²SCAN+rVV10": 1.24, "HSE06-D3(BJ)": 1.27, "rev-vdW-DF2": 1.09, "RPBE": 1.36, "ωB97M-V on a cluster": 1.47}, "agreement": "The slab's 3 methods with dispersion span 0.18 eV, or 15% of r²SCAN+rVV10's value.", "zero_point_term_to_add_eV": {"r²SCAN+rVV10": -0.08}}, {"quantity": "largest rise", "definition": "Each method's own largest rise from one state to a later one, between the reactants and the products, among the states that it calculated. In r²SCAN+rVV10 it's from the path's start to the saddle.", "eV": {"r²SCAN+rVV10": 1.36, "HSE06-D3(BJ)": 1.46, "rev-vdW-DF2": 1.25, "RPBE": 1.73, "ωB97M-V on a cluster": 1.56}, "agreement": "The slab's 3 methods with dispersion span 0.21 eV, or 15% of r²SCAN+rVV10's value.", "zero_point_term_to_add_eV": {"r²SCAN+rVV10": -0.06}}, {"quantity": "adsorption energy", "definition": "The energy of the path's start less that of the reactants apart. It's negative where the gas binds, before it reacts. Only places near the reacting sites were searched.", "eV": {"r²SCAN+rVV10": -0.2, "HSE06-D3(BJ)": -0.25, "rev-vdW-DF2": -0.2, "RPBE": 0.15, "ωB97M-V on a cluster": -0.21}, "agreement": "The slab's 3 methods with dispersion agree on the sign, and span 0.05 eV, or 25% of r²SCAN+rVV10's value. RPBE, without dispersion, has the opposite sign to r²SCAN+rVV10.", "zero_point_term_to_add_eV": {"r²SCAN+rVV10": 0.03}}, {"quantity": "reaction energy", "definition": "The energy of the path's end less that of the reactants apart. It's negative where the step releases energy. The product is the minimum in which this path ends, and may not be the lowest.", "eV": {"r²SCAN+rVV10": -0.08, "HSE06-D3(BJ)": -0.07, "rev-vdW-DF2": -0.04, "RPBE": 0.38, "ωB97M-V on a cluster": -0.12}, "agreement": "The slab's 3 methods with dispersion agree on the sign, and span 0.04 eV. RPBE, without dispersion, has the opposite sign to r²SCAN+rVV10.", "zero_point_term_to_add_eV": {"r²SCAN+rVV10": 0.06}}], "rate_constants": {"about": "log₁₀ of rates in s⁻¹ over one saddle at one site, by harmonic transition-state theory. Each takes its method's energies, and r²SCAN+rVV10's quantum vibrations of the atoms that the zero-point terms cover, with those under 50 cm⁻¹ raised to that. The spread is that of the methods with dispersion. It isn't the whole error, since tunnelling, other paths, anharmonic motion and the other atoms' entropy are left out. None is given where a barrier is too low for the theory, or from a molecule that the method binds by under 3kT. They haven't been checked against measurements, and aren't rates of growth or etching.", "tables": [{"of": "From the gas over the saddle. It's for a free site and an ideal gas at 1 Torr, and holds while adsorbed molecules mostly desorb again. None is given where they would mostly fill the site.", "rates": [{"celsius": 25, "log10_per_second": {"r²SCAN+rVV10": -16.1, "HSE06-D3(BJ)": -16.9, "rev-vdW-DF2": -14.2, "RPBE": -25.8, "ωB97M-V on a cluster": -19.4}, "spread_in_decades": 5.2}, {"celsius": 250, "log10_per_second": {"r²SCAN+rVV10": -7.8, "HSE06-D3(BJ)": -8.3, "rev-vdW-DF2": -6.8, "RPBE": -13.3, "ωB97M-V on a cluster": -9.7}, "spread_in_decades": 2.9}, {"celsius": 600, "log10_per_second": {"r²SCAN+rVV10": -3.3, "HSE06-D3(BJ)": -3.6, "rev-vdW-DF2": -2.7, "RPBE": -6.6, "ωB97M-V on a cluster": -4.4}, "spread_in_decades": 1.7}]}, {"of": "From the path's start over the saddle. The molecule can desorb instead, so this doesn't rank gases by how readily they react.", "rates": [{"celsius": 25, "log10_per_second": {"r²SCAN+rVV10": -10.0, "HSE06-D3(BJ)": -11.7, "rev-vdW-DF2": -8.1, "RPBE": null, "ωB97M-V on a cluster": -13.5}, "spread_in_decades": 5.4}, {"celsius": 250, "log10_per_second": {"r²SCAN+rVV10": -0.6, "HSE06-D3(BJ)": -1.5, "rev-vdW-DF2": 0.5, "RPBE": null, "ωB97M-V on a cluster": -2.6}, "spread_in_decades": 3.1}]}, {"of": "Backwards from the path's end over the saddle.", "rates": [{"celsius": 25, "log10_per_second": {"r²SCAN+rVV10": -6.9, "HSE06-D3(BJ)": -7.4, "rev-vdW-DF2": -4.3, "RPBE": -8.8, "ωB97M-V on a cluster": -10.8}, "spread_in_decades": 6.5}, {"celsius": 250, "log10_per_second": {"r²SCAN+rVV10": 1.7, "HSE06-D3(BJ)": 1.4, "rev-vdW-DF2": 3.2, "RPBE": 0.6, "ωB97M-V on a cluster": -0.5}, "spread_in_decades": 3.7}, {"celsius": 600, "log10_per_second": {"r²SCAN+rVV10": 6.3, "HSE06-D3(BJ)": 6.2, "rev-vdW-DF2": 7.2, "RPBE": 5.7, "ωB97M-V on a cluster": 5.0}, "spread_in_decades": 2.2}]}]}, "notes": ["A separate search over sites and conformers found no product of this equation alone that lies more than 0.05 eV below this path's."], "states": {"about": "All of these are r²SCAN+rVV10's, unless a key names another method. An atom's number is its place in the cell, and a bonded neighbour is any atom within about 1.3 times the sum of the covalent radii, which at a saddle can be a mere contact. Energies count from the surface before the step, with any arriving gas far away. An imaginary wavenumber is from DFT's curvature along a direction that the optimiser's model gave, so its size is roughly a lower limit. Stiff vibrations are the harmonic ones above 1300 cm⁻¹, of the atoms around the reacting bonds alone. A slab's gap and edges are those of the whole thin slab at its k-points, surface states and underside included, so they aren't the material's own. Those points omit Γ, so they can overstate even the slab's gap, and serve only to compare states. Where a molecule has no bound empty level, its LUMO is a state of its box. The dipole is the whole cell's, and is positive where its positive end is on top. Bader's charges are left out where their basins were doubtful, and on a slab with covalent bonds between like atoms, where their signs can mislead. Hirshfeld's are on another scale, and are usually several times smaller. ", "in_order": [{"state": "the surface before the step", "is": "a minimum", "lengths_Å": {"Si49–Ge41": 2.4}, "stiff_vibrations_per_cm": [2077, 2083, 2156], "bonded_neighbours_Å": {"Ge41": "Si49 2.40, Ge36 2.43, Ge56 2.45, Ge33 2.45", "Si49": "H73 1.49, Si42 2.36, Ge41 2.40, Ge52 2.45"}, "hirshfeld_charges_e": {"Ge41": -0.01, "Si49": 0.08}, "gap_eV": {"r²SCAN+rVV10": 1.68, "HSE06-D3(BJ)": 2.07}, "band_edges_from_the_vacuum_eV": {"r²SCAN+rVV10": {"highest_filled": -5.06, "lowest_empty": -3.38}, "HSE06-D3(BJ)": {"highest_filled": -5.26, "lowest_empty": -3.19}}, "dipole_e_Å": 0.01}, {"state": "the arriving gas", "is": "a molecule of HCl", "lengths_Å": {"Cl81–H82": 1.28}, "stiff_vibrations_per_cm": [2979], "bonded_neighbours_Å": {"Cl81": "H82 1.28", "H82": "Cl81 1.28"}, "hirshfeld_charges_e": {"Cl81": -0.11, "H82": 0.11}, "homo_lumo_gap_eV": {"r²SCAN+rVV10": 7.79, "HSE06-D3(BJ)": 8.3}}, {"state": "the path's start", "is": "a minimum", "energy_eV": -0.2, "lengths_Å": {"Si49–Cl81": 4.03, "Ge41–H82": 3.36, "Cl81–H82": 1.29, "Si49–Ge41": 2.4}, "stiff_vibrations_per_cm": [2078, 2085, 2105, 2784], "bonded_neighbours_Å": {"Ge41": "Si49 2.40, Ge36 2.43, Ge56 2.45, Ge33 2.46", "Si49": "H73 1.50, Si42 2.36, Ge41 2.40, Ge52 2.45", "Cl81": "H82 1.29", "H82": "Cl81 1.29"}, "hirshfeld_charges_e": {"Ge41": -0.01, "Si49": 0.07, "Cl81": -0.06, "H82": 0.08}, "gap_eV": {"r²SCAN+rVV10": 1.67, "HSE06-D3(BJ)": 2.06}, "dipole_e_Å": -0.06}, {"state": "the saddle", "is": "a saddle", "energy_eV": 1.16, "lengths_Å": {"Si49–Cl81": 2.86, "Ge41–H82": 1.77, "Cl81–H82": 1.91, "Si49–Ge41": 2.81}, "angles_deg": {"H82–Cl81–Si49": 35, "Ge41–Si49–Cl81": 76, "Cl81–H82–Ge41": 143, "Si49–Ge41–H82": 35}, "imaginary_wavenumber_per_cm": 432, "stiff_vibrations_per_cm": [1377, 2077, 2106, 2202], "bonded_neighbours_Å": {"Ge41": "H82 1.77, Ge36 2.43, Ge56 2.43, Ge33 2.47, Si49 2.81", "Si49": "H73 1.48, H82 1.68, Si42 2.35, Ge52 2.44, Ge41 2.81", "Cl81": "none", "H82": "Si49 1.68, Ge41 1.77"}, "hirshfeld_charges_e": {"Ge41": 0.07, "Si49": 0.14, "Cl81": -0.23, "H82": -0.04}, "gap_eV": {"r²SCAN+rVV10": 1.63, "HSE06-D3(BJ)": 2.03}, "dipole_e_Å": -0.22}, {"state": "the path's end", "is": "a minimum", "energy_eV": -0.08, "lengths_Å": {"Si49–Cl81": 2.08, "Ge41–H82": 1.53, "Cl81–H82": 2.6, "Si49–Ge41": 3.66}, "stiff_vibrations_per_cm": [2060, 2073, 2103, 2136], "bonded_neighbours_Å": {"Ge41": "H82 1.53, Ge36 2.41, Ge33 2.41, Ge56 2.43", "Si49": "H73 1.49, Cl81 2.08, Si42 2.41, Ge52 2.43", "Cl81": "Si49 2.08", "H82": "Ge41 1.53"}, "hirshfeld_charges_e": {"Ge41": 0.04, "Si49": 0.16, "Cl81": -0.1, "H82": -0.09}, "gap_eV": {"r²SCAN+rVV10": 1.78, "HSE06-D3(BJ)": 2.18}, "dipole_e_Å": -0.14}]}, "structures": {"about": "Positions in Å of the reacting groups and the atoms that hold them, with the vacuum along +z. The minima and saddles are r²SCAN+rVV10's. The slab is periodic in its plane, so two bonded atoms may be printed a cell apart.", "the path's start": "Ge33 2.72 5.49 12.64; Ge36 5.53 2.78 12.38; Ge41 4.21 4.06 13.97; Si42 6.99 6.84 13.84; Si49 6.08 5.07 15.10; Ge52 7.78 3.31 15.17; Ge56 3.26 2.16 15.16; H73 5.76 5.49 16.50; Cl81 2.75 5.55 17.31; H82 4.00 5.51 17.00", "the saddle": "Ge33 2.69 5.53 12.65; Ge36 5.60 2.76 12.37; Ge41 4.14 3.96 13.89; Si42 7.02 6.83 13.86; Si49 6.32 5.08 15.26; Ge52 7.86 3.20 15.11; Ge56 3.23 2.11 15.18; H73 6.32 5.32 16.73; Cl81 4.12 6.79 15.94; H82 4.64 5.15 15.09", "the path's end": "Ge33 2.65 5.49 12.54; Ge36 5.55 2.78 12.35; Ge41 4.09 4.02 13.80; Si42 7.05 6.84 14.00; Si49 6.86 5.29 15.84; Ge52 7.93 3.20 15.26; Ge56 3.25 2.19 15.15; H73 7.91 5.80 16.77; Cl81 5.22 5.25 17.12; H82 5.01 5.00 14.54"}, "notes_on_the_results": {"doubts": ["Another proposed path, which might be lower, came to nothing in DFT. It reacted in another way first."]}, "run_times": ["search for the step's paths with the learned potential PET-MAD and D3(BJ) (82 atoms): 1,450 s on 16 vCPUs (AMD EPYC).", "starts for a second search with the learned potential PET-MAD and D3(BJ) (82 atoms): 213 s on 8 vCPUs (AMD EPYC).", "searches for saddles and their ends with a learned potential, and not DFT (82 atoms): 16 s on one shared H100.", "single points on a second search's paths with the learned potential PET-MAD and D3(BJ) (82 atoms): 27 s on 4 vCPUs (Intel Xeon).", "search for the lowest product with the learned potential PET-MAD and D3(BJ) (82 atoms): 90 s on 16 vCPUs (Intel Xeon).", "first guesses at the step's saddles with the learned potential PET-MAD and D3(BJ) (82 atoms): 301 s on 16 vCPUs (AMD EPYC).", "relaxations with a learned potential, and not DFT (82 atoms): 31 s on one shared H100.", "checks of the proposed structures with the learned potential PET-MAD and D3(BJ) (82 atoms): 18 s on 8 vCPUs (Intel Xeon).", "single points of a molecule or a capped cluster in HSE06-D3(BJ), ωB97M-V, r²SCAN+rVV10, in a triple-zeta basis, in PySCF, 4 runs (25 to 27 atoms): 279 to 330 s each on 16 vCPUs (AMD EPYC).", "single points of a molecule or a capped cluster in HSE06-D3(BJ), ωB97M-V, r²SCAN+rVV10, in a triple-zeta basis, in PySCF (2 atoms): 6 s on 8 vCPUs (AMD EPYC)."]}